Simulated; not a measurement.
{"formula": "CsTm5Te8", "space_group": "C2/m", "property": "relaxed structure and formation energy", "method": {"name": "r²SCAN+rVV10", "program": "our DFT code"}, "notes": ["A learned potential took the relaxation's first steps, and DFT finished it. No distortion of lower symmetry was looked for, except any that an order of spins or orbitals brings, so the crystal may be unstable against one.", "The values with spin–orbit coupling rest on a further run, with no atom moved. All the others leave it out. In our tests on six compounds, our DFT code and VASP differed by 0.01 eV per atom on average in the coupling's effect on the formation energy.", "The hull is built from a list of measured and predicted phases of these elements, in the same method. Most of those were relaxed by a learned potential and then loosely by DFT, which in a few left the potential's cell as it was.", "A label such as Tm1 counts that element's sites, in the structure's order.", "The formation energy is relative to bcc Cs, hcp Tm (taken without spin, though weak 5d moments would lower that metal by about 25 meV per atom in r²SCAN with 4f frozen) and trigonal Te.", "Our list of phases has no other structure of this formula, so none was compared.", "Tm is calculated as trivalent, with its 4f electrons held in the core, so their moment and levels are left out. Its PAW file is pslibrary's, regenerated with an added f projector that was set by agreement with VASP.", "Holding 4f in the core leaves false steps in formation energy from one lanthanide to the next. The energy above the hull mostly cancels these steps. A frozen 4f shell overstates the lanthanides' contraction. In our r²SCAN tests against measured cells, insulators' volumes were typically 2% too large with Pr or Nd and 1 to 2% too small with Dy to Tm, against 0.5% too large with Y, La or Lu. Tm's empty 4f level may really lie below the conduction band, and narrow the gap.", "Without spin–orbit coupling, a narrow gap in r²SCAN+rVV10 of a compound of Sb, Te, Hg or Tl can be too wide as well as too narrow.", "With spin–orbit coupling a gap in r²SCAN+rVV10 is usually too narrow, so it needn't be nearer the real one than the gap without.", "Its values with spin–orbit coupling are our DFT code's without it, plus the changes that VASP finds in r²SCAN, since our DFT code can't add it with our PAW files that hold 4f electrons in the core."], "structure": {"cell": {"a": 22.102, "b": 4.311, "c": 10.604, "beta": 103.79}, "sites": [["Cs", "2a", 0, 0, 0], ["Tm", "2d", 0, 0.5, 0.5], ["Tm", "4i", 0.156, 0, 0.4712], ["Tm", "4i", 0.2041, 0, 0.8459], ["Te", "4i", 0.0751, 0, 0.6645], ["Te", "4i", 0.2649, 0, 0.3434], ["Te", "4i", 0.3358, 0, -0.0009], ["Te", "4i", 0.4157, 0, 0.6878]], "relaxed_in": "r²SCAN+rVV10", "before_relaxation": {"source": "a calculated one from the Alexandria database", "space_group": "C2/m", "cell": {"a": 22.393, "b": 4.359, "c": 10.788, "beta": 104.17}, "sites": [["Cs", "2a", 0, 0, 0], ["Tm", "2d", 0, 0.5, 0.5], ["Tm", "4i", 0.156, 0, 0.4721], ["Tm", "4i", 0.2049, 0, 0.8445], ["Te", "4i", 0.0757, 0, 0.6626], ["Te", "4i", 0.2644, 0, 0.3441], ["Te", "4i", 0.3351, 0, 0.0033], ["Te", "4i", 0.416, 0, 0.6852]]}}, "values": {"formation_energy_eV_per_atom": -1.647, "energy_above_hull_meV_per_atom": 1, "band_gap_eV": 1.13, "gap_is_direct": false, "least_direct_gap_eV": 1.31, "density_g_per_cm3": 6.76, "volume_Å3_per_atom": 35.04, "magnetic_order_without_4f_moments": "none", "formation_energy_with_spin_orbit_eV_per_atom": -1.631, "band_gap_with_spin_orbit_eV": 0.85, "least_direct_gap_with_spin_orbit_eV": 1.05, "dimensions_of_bonding": 3, "is_polar": false, "nearest_neighbours_Å": {"Tm–Te": 2.95, "Cs–Te": 4.02}, "neighbours": {"Cs": "10 Te (4 at 4.02, 4 at 4.22 and 2 at 4.27 Å)", "Tm1 and Tm3": "6 Te at 2.97 to 3.13 Å [TmTe₆ octahedron, angles 85 to 95°]", "Tm2": "6 Te at 2.95 to 3.15 Å [TmTe₆ octahedron, angles 84 to 97°]", "Te1": "4 Tm (2 at 3.01, 1 at 3.02 and 1 at 3.03 Å) and 1 Cs at 4.27 Å", "Te2": "5 Tm (1 at 3.03, 2 at 3.13 and 2 at 3.15 Å)", "Te3 and Te4": "3 Tm at 2.95 to 3.03 Å and 2 Cs at 4.02 to 4.22 Å"}, "shortest_distances_of_other_pairs_Å": {"Tm–Tm": 3.86}, "lowest_mixture_of_other_formulas": [{"formula": "Cs3Tm11Te18", "space_group": "C2/m", "share_of_atoms": 0.762, "formation_energy_eV_per_atom": -1.652, "structure_is_from": "the Materials Project"}, {"formula": "Tm2Te3", "space_group": "Fddd", "share_of_atoms": 0.238, "formation_energy_eV_per_atom": -1.635, "structure_is_from": "the Materials Project"}], "energy_above_that_mixture_meV_per_atom": 1}, "notes_on_the_results": {"notes": ["Through its 6 Te, Tm1 shares edges with 6 Tm, and corners with 4 Tm (Tm–Te–Tm 132°). Through its 6 Te, Tm2 shares a face with 1 Tm, edges with 6 Tm, and corners with 4 Tm (Tm–Te–Tm 127 to 134°). Through its 6 Te, Tm3 shares a face with 1 Tm, edges with 4 Tm, and corners with 6 Tm (Tm–Te–Tm 127 to 134°). That count leaves out Cs.", "The relaxed crystal is itself among the listed phases, one from Alexandria.", "No moments survive from a start with parallel spins.", "The band gap is indirect, from Γ to the zone-boundary point k = (1, 0, 0). At their nearest, the two edges' k-points lie 0.29 Å⁻¹ apart. The least direct gap lies at a point near k = (0.24, 0, 0). Here k is in the reciprocal axes of the conventional cell.", "In VASP's r²SCAN, the gap with spin–orbit coupling is 0.87 eV, against 1.15 eV without it. Its band edges weren't searched for again with spin–orbit coupling, so its gap with that may be too wide."], "on_the_method": {"known_error": "On compounds with a large volume per atom in our tests, it missed measured formation enthalpies by 0.06 eV per atom and volumes by 1.7% on average. Its competing phases and elements may have used any of our builds. Put on one zero, their energies agreed within 0.13 meV per atom in nine of ten, but about one magnetic run in fifty ended in another state."}}, "run_times": {"relaxation_and_ground_state": ["The learned potential PET-OMat, first guess at the structure, which DFT may not use (14 atoms): 9 s on 4 vCPUs (AMD EPYC).", "Our DFT code, r²SCAN+rVV10 single point (14 atoms, 24 k-points, spin-polarised): 13 s on 16 vCPUs (Intel Xeon).", "Our DFT code, r²SCAN+rVV10 relaxation, 2 runs (14 atoms): 15 s (24 k-points, 6 steps) and 27 s (96 k-points, 4 steps) on 16 vCPUs (Intel Xeon).", "Our DFT code, r²SCAN+rVV10 single point with band energies, 2 runs (14 atoms, 24 k-points): 13 s (bands at 26 k-points) and 16 s (bands at 60 k-points) on 16 vCPUs (Intel Xeon).", "Our DFT code, r²SCAN+rVV10 single point with band energies, 2 runs (14 atoms, 24 k-points, bands at 11 k-points): 27 to 39 s each on 4 vCPUs (Intel Xeon)."]}}